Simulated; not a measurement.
{"formula": "AgPH2S4", "space_group": "P1", "property": "refractive index and optical absorption", "method": {"name": "r²SCAN by independent particles, moved to HSE06's gap, without excitons, local fields, phonons or spin–orbit coupling", "program": "dft", "known_error": "In our tests on 54 crystals with direct gaps over 1.2 eV, it missed the refractive index measured below the gap by 3% on average, while Abbe numbers were about a quarter too high, and absorption near the edge was often only half the measured."}, "notes": ["Local fields, which are strong in a molecule or a molecular ion, would lower the index most along its bonds, and can halve the birefringence.", "The onsets share the error of HSE06's gap. In our tests on 80 compounds of Cu or Ag, HSE06 missed the measured gap by 0.35 eV on average, and was usually too narrow.", "Coordinates of k are in the reciprocal axes of the conventional cell.", "The remaining notes are on the crystal's structure and ground state.", "r²SCAN puts Cu's and Ag's filled d levels too high, so such a compound's gap is typically 0.6 to 1.1 eV too narrow, and can close."], "caution": "The crystal's structure or ground state is in some doubt; see the notes after the results.", "values": {"refractive_index_at_long_wavelengths": 2.13, "electronic_permittivity": 4.52, "refractive_index_at_589_nm": 2.21, "refractive_index_at_589_nm_by_polarisation": {"at 8° from c": 2.17, "nearly perpendicular to the ac plane": 2.18, "at 32° from a": 2.29}, "birefringence_at_long_wavelengths": 0.104, "birefringence_at_589_nm": 0.119, "abbe_number": 18, "onset_of_direct_absorption_at_1_per_μm_eV": 3.69, "onset_above_band_gap_eV": 0.14, "onset_of_direct_absorption_at_10_per_μm_eV": 4.18, "direct_absorption_at_589_nm_per_μm": 0, "efficiency_of_an_ideal_solar_cell_0.5_μm_thick_by_direct_absorption_percent": 0.7}, "structure": {"cell": {"a": 6.367, "b": 5.809, "c": 5.716, "alpha": 91.73, "beta": 64.24, "gamma": 63.61}, "sites": [["Ag", "1a", 0, 0, 0], ["P", "1a", 0.5109, 0.2347, 0.7853], ["H", "1a", 0.1405, 0.4556, 0.6301], ["H", "1a", 0.5981, 0.8411, 0.434], ["S", "1a", 0.3064, 0.5388, 0.6352], ["S", "1a", 0.2681, 0.17, 0.0988], ["S", "1a", 0.7855, 0.8835, 0.4465], ["S", "1a", 0.7437, 0.3512, 0.8295]], "relaxed_in": "r²SCAN", "starting_structure": "a calculated one from the Alexandria database"}, "ground_state": {"method": "r²SCAN", "program": "dft", "energy_above_hull_meV_per_atom": 17, "magnetic_order": "none"}, "notes_on_the_results": {"notes": ["Every transition is moved up by 0.81 eV, which makes the least direct gap 3.58 eV, as in HSE06. The band gap in HSE06 is 3.55 eV, and without phonons nothing is absorbed between the two.", "The transition across r²SCAN's least direct gap, at the zone-boundary point k = (0, 0.5, −0.5), is weak: its Kane energy 2|p|²/m is 0.30 eV, as a mean over polarisations. The first transition at that point whose mean Kane energy is 1 eV or more lies 1.13 eV higher.", "Some polarisation reaches 1 per μm at 3.60 eV, and at 3.79 eV all of them do, a spread of 0.18 eV. The first polarisation lies at 49° from c and the last at 31° from a, 80° apart.", "Up to 11 eV, the mean ε₂, smoothed by 0.1 eV, has peaks of 6.1 at 5.2 eV, 5.5 at 6.4 eV and 6.5 at 9.2 eV.", "The remaining notes are on the crystal's structure and ground state.", "The crystal's relaxation moved far from the starting structure."]}, "run_times": {"this_property": ["HSE06 single point with band energies (8 atoms, 4×4×4 k-mesh, bands at 3 k-points): 15 s on 16 vCPUs (Intel Xeon).", "r²SCAN single point with independent-particle optics (8 atoms, 5×5×5 k-mesh, 57 bands, k·p interpolation between the k-points): 75 s on 4 vCPUs (Intel Xeon).", "r²SCAN single point with independent-particle optics (8 atoms, 5×5×5 k-mesh, 1 k-point for the optics, 16 empty bands): 23 s on 4 vCPUs (Intel Xeon).", "Together these used 11 vCPU-minutes."]}}